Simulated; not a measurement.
{"formula": "La6CoIr2Pd", "space_group": "R3", "property": "orbital make-up of the electronic states", "method": {"name": "r²SCAN, with Löwdin's projections of the states", "program": "our DFT code", "known_error": "In our tests on 61 crystals, our DFT code and VASP agreed within 0.05 eV on a centre and 1 point on a share nine times in ten, but another choice of orbitals often changes a share by 10 to 60% of itself, and typically moves a centre by 0.1 eV, or by 0.3 for an early metal's d and 0.7 for a metal's p."}, "notes": ["Our DFT code projects the states on free atoms' orbitals, made orthogonal by Löwdin's method, and our own script averages over energy, so counts and shares are approximate.", "A shell's centre is the mean energy of the middle 80% of its filled states, over all its element's atoms, and its marks are the means around their 10% and 90% points. Its count includes its share of the bonds, so a formally empty shell has one too.", "Energies are from the Fermi level, and states are counted down to −12 eV, or −17 for La 5d. A shell may have gaps between its marks, so its centre is a mean and needn't be a level. Weight in a distant band can pull a mark far out, and the centre too.", "Densities of states are of both spins, and are converged to about 5%, except beside narrow peaks and in dips. Those at the Fermi level are averaged over about 0.1 eV, so beside a steep edge they take in its tail.", "The rest of the states lies in shells that aren't named, such as most elements' outer s, or in no orbital, as between the atoms. Most metals' empty p shells aren't projected on, so their neighbours' counts and shares take in part of that weight.", "The d shell of La is wide enough to take in part of the neighbours' states, so its weight in the filled states and at the Fermi level can be too high.", "The f shell of La is empty in the free atom, so its count is mixed in from other states, and its weight in the filled states and at the Fermi level depends much on the projection.", "These states are calculated without spin–orbit coupling, which would split Ir 5d.", "The remaining notes are on the crystal's structure and ground state.", "r²SCAN puts the magnetic metals Cr, Fe and Co too low in energy beside many of their compounds, so one that has been made can seem unstable, most of all where that element is among its competing phases."], "values": {"filled_shells": {"La 5d": {"electrons_per_atom": 2.1, "centre_eV": -2.1, "lower_mark_eV": -3.7, "upper_mark_eV": -0.4}, "La 4f": {"electrons_per_atom": 0.2, "centre_eV": -1.99, "lower_mark_eV": -3.4, "upper_mark_eV": -0.4}, "Co 3d": {"electrons_per_atom": 8.0, "centre_eV": -1.49, "lower_mark_eV": -2.0, "upper_mark_eV": -1.1}, "Ir 5d": {"electrons_per_atom": 8.0, "centre_eV": -2.77, "lower_mark_eV": -3.5, "upper_mark_eV": -1.9}, "Pd 4d": {"electrons_per_atom": 9.2, "centre_eV": -3.57, "lower_mark_eV": -4.0, "upper_mark_eV": -2.7}}, "states_at_the_fermi_level_per_eV_per_atom": 0.68, "mean_states_per_eV_per_atom_in_ranges_from_the_fermi_level": {"−1.5 to 0 eV": 0.81, "−0.3 to 0 eV": 0.48, "0 to 0.3 eV": 0.79, "0 to 1.5 eV": 1.23}, "shares_at_the_fermi_level_percent": {"La 5d": 60, "La 4f": 7, "Co 3d": 5, "Ir 5d": 4, "Pd 4d": 1, "the rest": 22}, "states_at_the_fermi_level_per_eV_per_atom_of_its_element": {"La 5d": 0.68, "La 4f": 0.074, "Co 3d": 0.34, "Ir 5d": 0.15, "Pd 4d": 0.096}}, "structure": {"cell": {"a": 7.192, "c": 19.815}, "sites": [["La", "9b", 0.0036, 0.6557, 0], ["La", "9b", 0.0159, 0.3396, 0.1616], ["Co", "3a", 0, 0, 0.4081], ["Ir", "3a", 0, 0, 0.2467], ["Ir", "3a", 0, 0, 0.7535], ["Pd", "3a", 0, 0, 0.9108]], "relaxed_in": "r²SCAN", "starting_structure": "a calculated one from the Alexandria database"}, "ground_state": {"method": "r²SCAN", "program": "our DFT code", "energy_above_hull_meV_per_atom": 89, "magnetic_order": "none"}, "notes_on_the_results": {"notes": ["Within 1.5 eV of the Fermi level the density of states, per eV and atom and averaged over about 0.1 eV, is highest (2.80) at the lower end of that range. Within 1.5 eV of the Fermi level it is lowest (0.42) at −0.15 eV."]}, "run_times": {"this_property": ["Our DFT code, r²SCAN single point with density of states (10 atoms, 6×6×6 k-mesh, 11×11×11 k-mesh for the density of states): 67 s on 16 vCPUs (AMD EPYC)."]}}